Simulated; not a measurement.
{"material": "amorphous B₀.₇Ge₀.₃O₁.₆₅ on GaN", "family": "amorphous insulators on GaN and silicon carbide", "design": {"channel": "GaN", "host": "B", "guest": "Ge", "share": 0.3, "nitrogen": 0}, "what": "one periodic stack of amorphous B₀.₇Ge₀.₃O₁.₆₅ and GaN(0001), with two interfaces", "formula": "Ga120B34Ge15H18N120O90", "method": "Quenched from the melt with the learned potential PET-MAD, and partly relaxed in r²SCAN with the channel's inner planes held. The barriers use this stack's line-up, HSE06 edges for the channel, and dielectric-dependent PBE0 edges for the vibrating glass. The channel is two mirrored halves, whose backs are capped with hydrogen and face each other across a gap.", "check_against_measurements": {"summary": "Barriers for holes were compared with 18 photoemission values from three groups, mostly of simple oxides on GaN. A change of insulator within one group's values was 0.63 eV off, against 1.03 eV for predicting no change, but among the metal oxides alone it was hardly better than predicting no change. Barriers for electrons failed the same check (1.6 eV off, no better than no change), and oxynitrides, the interface's own dipole and the other properties are unchecked.", "properties": {"barrier for holes": {"bar": "missed, with an error in a change of 0.63 eV, where 0.5 was allowed and predicting no change gives 1.03", "least_change_taken_as_resolved": "0.65 eV"}}, "failed": {"barrier for electrons": "an error in a change of 1.63 eV, against a bar of 0.50 and 1.60 for predicting no change"}}, "known_limit": "Against 12 measured cases on GaN and SiC, ten of this method's conduction edges were within about 0.8 eV, as often high as low. MgO's was about 3 eV too low, and that of an oxide of Al and Ti 1.5 eV too high. So a change in the barrier for electrons between insulators was no better than predicting none.", "caveats": ["By our own rule, a cell is partly crystallised if its cations' strongest Bragg peak is over half a perfect crystal's. Glassy ones have 0.15 to 0.4 of it, and some lie between.", "The hybrid's gaps of these glasses can miss those of real films by about 2 eV either way. Silica's is 9.9 eV against a measured 8.9 (Afanas'ev and Stesmans, 2000), and MgO's barriers on GaN are 2.3 eV for holes and 0.1 for electrons, against a measured 1.2 and 2.8 (Supardan and colleagues, 2019)."], "quench_ps": 13.8, "partly_crystallised": false, "strongest_bragg_peak_of_the_cations": 0.141, "barriers_ev": {"electrons": 3.576, "holes": 2.154}, "r2scan_gap_at_one_k_point_ev": 2.387, "largest_force_left_ev_angstrom": 0.125, "structure_from_learned_potential": {"lattice_angstrom": [[9.567, 5.524, 0.0], [-9.567, 5.524, 0.0], [0.0, 0.0, 49.576]], "sites_fractional": [["Ga", 0.9971, 0.4945, 0.5672], ["Ga", 0.1584, 0.825, 0.5657], ["Ga", 0.0046, 0.0036, 0.5653], ["Ga", 0.167, 0.3355, 0.5628], ["Ga", 0.3336, 0.667, 0.5641], ["Ga", 0.3425, 0.1672, 0.564], ["Ga", 0.4933, 0.4952, 0.5663], ["Ga", 0.67, 0.8357, 0.5647], ["Ga", 0.5058, 0.9994, 0.5666], ["Ga", 0.6715, 0.3407, 0.5637], ["Ga", 0.8304, 0.668, 0.5681], ["Ga", 0.8354, 0.1662, 0.5648], ["N", 0.1637, 0.6606, 0.5528], ["N", 0.3336, 0.9953, 0.5549], ["N", 0.1753, 0.169, 0.553], ["N", 0.3331, 0.5009, 0.5518], ["N", 0.5025, 0.8337, 0.5525], ["N", 0.5, 0.334, 0.5519], ["N", 0.6604, 0.662, 0.5538], ["N", 0.8371, 0.0019, 0.5521], ["N", 0.6682, 0.1694, 0.5531], ["N", 0.8391, 0.5084, 0.5529], ["N", 0.9969, 0.8341, 0.5531], ["N", 0.0001, 0.331, 0.5517], ["Ga", 0.1656, 0.6648, 0.5136], ["Ga", 0.3333, 0.9986, 0.5139], ["Ga", 0.1675, 0.1666, 0.5132], ["Ga", 0.3341, 0.5006, 0.5129], ["Ga", 0.5006, 0.8334, 0.5133], ["Ga", 0.4999, 0.334, 0.5129], ["Ga", 0.6661, 0.6656, 0.5141], ["Ga", 0.834, 0.0005, 0.5131], ["Ga", 0.6669, 0.1669, 0.5136], ["Ga", 0.8354, 0.5025, 0.5138], ["Ga", 0.9988, 0.8327, 0.5139], ["Ga", 0.9996, 0.3336, 0.5129], ["N", 0.0, 0.5, 0.5006], ["N", 0.1667, 0.8333, 0.5006], ["N", 0.0, 0.0, 0.5006], ["N", 0.1667, 0.3333, 0.5006], ["N", 0.3333, 0.6667, 0.5006], ["N", 0.3333, 0.1667, 0.5006], ["N", 0.5, 0.5, 0.5006], ["N", 0.6667, 0.8333, 0.5006], ["N", 0.5, 0.0, 0.5006], ["N", 0.6667, 0.3333, 0.5006], ["N", 0.8333, 0.6667, 0.5006], ["N", 0.8333, 0.1667, 0.5006], ["Ga", 0.0, 0.5, 0.4612], ["Ga", 0.1667, 0.8333, 0.4612], ["Ga", 0.0, 0.0, 0.4612], ["Ga", 0.1667, 0.3333, 0.4612], ["Ga", 0.3333, 0.6667, 0.4612], ["Ga", 0.3333, 0.1667, 0.4612], ["Ga", 0.5, 0.5, 0.4612], ["Ga", 0.6667, 0.8333, 0.4612], ["Ga", 0.5, 0.0, 0.4612], ["Ga", 0.6667, 0.3333, 0.4612], ["Ga", 0.8333, 0.6667, 0.4612], ["Ga", 0.8333, 0.1667, 0.4612], ["N", 0.1667, 0.6667, 0.4483], ["N", 0.3333, 1.0, 0.4483], ["N", 0.1667, 0.1667, 0.4483], ["N", 0.3333, 0.5, 0.4483], ["N", 0.5, 0.8333, 0.4483], ["N", 0.5, 0.3333, 0.4483], ["N", 0.6667, 0.6667, 0.4483], ["N", 0.8333, 1.0, 0.4483], ["N", 0.6667, 0.1667, 0.4483], ["N", 0.8333, 0.5, 0.4483], ["N", 0.0, 0.8333, 0.4483], ["N", 1.0, 0.3333, 0.4483], ["Ga", 0.1667, 0.6667, 0.4088], ["Ga", 0.3333, 1.0, 0.4088], ["Ga", 0.1667, 0.1667, 0.4088], ["Ga", 0.3333, 0.5, 0.4088], ["Ga", 0.5, 0.8333, 0.4088], ["Ga", 0.5, 0.3333, 0.4088], ["Ga", 0.6667, 0.6667, 0.4088], ["Ga", 0.8333, 1.0, 0.4088], ["Ga", 0.6667, 0.1667, 0.4088], ["Ga", 0.8333, 0.5, 0.4088], ["Ga", 0.0, 0.8333, 0.4088], ["Ga", 1.0, 0.3333, 0.4088], ["N", 0.0, 0.5, 0.3959], ["N", 0.1667, 0.8333, 0.3959], ["N", 0.0, 0.0, 0.3959], ["N", 0.1667, 0.3333, 0.3959], ["N", 0.3333, 0.6667, 0.3959], ["N", 0.3333, 0.1667, 0.3959], ["N", 0.5, 0.5, 0.3959], ["N", 0.6667, 0.8333, 0.3959], ["N", 0.5, 0.0, 0.3959], ["N", 0.6667, 0.3333, 0.3959], ["N", 0.8333, 0.6667, 0.3959], ["N", 0.8333, 0.1667, 0.3959], ["Ga", 0.0, 0.5, 0.3564], ["Ga", 0.1667, 0.8333, 0.3564], ["Ga", 0.0, 0.0, 0.3564], ["Ga", 0.1667, 0.3333, 0.3564], ["Ga", 0.3333, 0.6667, 0.3564], ["Ga", 0.3333, 0.1667, 0.3564], ["Ga", 0.5, 0.5, 0.3564], ["Ga", 0.6667, 0.8333, 0.3564], ["Ga", 0.5, 0.0, 0.3564], ["Ga", 0.6667, 0.3333, 0.3564], ["Ga", 0.8333, 0.6667, 0.3564], ["Ga", 0.8333, 0.1667, 0.3564], ["N", 0.1667, 0.6667, 0.3435], ["N", 0.3333, 1.0, 0.3435], ["N", 0.1667, 0.1667, 0.3435], ["N", 0.3333, 0.5, 0.3435], ["N", 0.5, 0.8333, 0.3435], ["N", 0.5, 0.3333, 0.3435], ["N", 0.6667, 0.6667, 0.3435], ["N", 0.8333, 1.0, 0.3435], ["N", 0.6667, 0.1667, 0.3435], ["N", 0.8333, 0.5, 0.3435], ["N", 0.0, 0.8333, 0.3435], ["N", 1.0, 0.3333, 0.3435], ["H", 0.3333, 1.0, 0.3229], ["H", 0.1667, 0.1667, 0.3229], ["H", 0.3333, 0.5, 0.3229], ["H", 0.5, 0.8333, 0.3229], ["H", 0.6667, 0.6667, 0.3229], ["H", 0.6667, 0.1667, 0.3229], ["H", 0.8333, 0.5, 0.3229], ["H", 0.0, 0.8333, 0.3229], ["H", 1.0, 0.3333, 0.3229], ["Ga", 0.9988, 0.4976, 0.9997], ["Ga", 0.1718, 0.8382, 0.0021], ["Ga", 0.0022, 0.0032, 0.0067], ["Ga", 0.1668, 0.3337, 0.9986], ["Ga", 0.3384, 0.6633, 0.9985], ["Ga", 0.3344, 0.1628, 0.9994], ["Ga", 0.5031, 0.499, 0.0001], ["Ga", 0.6686, 0.8294, 1.0], ["Ga", 0.5054, 0.9996, 0.0009], ["Ga", 0.6694, 0.333, 0.9997], ["Ga", 0.8408, 0.6673, 0.9986], ["Ga", 0.8318, 0.1711, 0.0], ["N", 0.1693, 0.6672, 0.0113], ["N", 0.339, 0.9997, 0.0135], ["N", 0.1706, 0.1683, 0.0133], ["N", 0.3333, 0.4958, 0.0131], ["N", 0.5025, 0.8301, 0.013], ["N", 0.5002, 0.3293, 0.0121], ["N", 0.6747, 0.6664, 0.0128], ["N", 0.8341, 0.0035, 0.0124], ["N", 0.6673, 0.1672, 0.0142], ["N", 0.8349, 0.5005, 0.0131], ["N", 0.0029, 0.8362, 0.0139], ["N", 0.0, 0.3311, 0.0131], ["Ga", 0.1674, 0.6658, 0.0517], ["Ga", 0.3348, 0.0006, 0.0526], ["Ga", 0.1692, 0.1692, 0.0529], ["Ga", 0.3333, 0.4995, 0.052], ["Ga", 0.4998, 0.8323, 0.0521], ["Ga", 0.5005, 0.333, 0.0518], ["Ga", 0.668, 0.6664, 0.052], ["Ga", 0.8315, 0.0007, 0.0528], ["Ga", 0.6667, 0.1672, 0.0527], ["Ga", 0.8334, 0.4999, 0.0521], ["Ga", 0.9995, 0.8317, 0.0533], ["Ga", 0.0001, 0.3329, 0.0521], ["N", 0.0, 0.5, 0.0653], ["N", 0.1667, 0.8333, 0.0653], ["N", 0.0, 0.0, 0.0653], ["N", 0.1667, 0.3333, 0.0653], ["N", 0.3333, 0.6667, 0.0653], ["N", 0.3333, 0.1667, 0.0653], ["N", 0.5, 0.5, 0.0653], ["N", 0.6667, 0.8333, 0.0653], ["N", 0.5, 0.0, 0.0653], ["N", 0.6667, 0.3333, 0.0653], ["N", 0.8333, 0.6667, 0.0653], ["N", 0.8333, 0.1667, 0.0653], ["Ga", 0.0, 0.5, 0.1048], ["Ga", 0.1667, 0.8333, 0.1048], ["Ga", 0.0, 0.0, 0.1048], ["Ga", 0.1667, 0.3333, 0.1048], ["Ga", 0.3333, 0.6667, 0.1048], ["Ga", 0.3333, 0.1667, 0.1048], ["Ga", 0.5, 0.5, 0.1048], ["Ga", 0.6667, 0.8333, 0.1048], ["Ga", 0.5, 0.0, 0.1048], ["Ga", 0.6667, 0.3333, 0.1048], ["Ga", 0.8333, 0.6667, 0.1048], ["Ga", 0.8333, 0.1667, 0.1048], ["N", 0.1667, 0.6667, 0.1177], ["N", 0.3333, 1.0, 0.1177], ["N", 0.1667, 0.1667, 0.1177], ["N", 0.3333, 0.5, 0.1177], ["N", 0.5, 0.8333, 0.1177], ["N", 0.5, 0.3333, 0.1177], ["N", 0.6667, 0.6667, 0.1177], ["N", 0.8333, 1.0, 0.1177], ["N", 0.6667, 0.1667, 0.1177], ["N", 0.8333, 0.5, 0.1177], ["N", 0.0, 0.8333, 0.1177], ["N", 1.0, 0.3333, 0.1177], ["Ga", 0.1667, 0.6667, 0.1572], ["Ga", 0.3333, 1.0, 0.1572], ["Ga", 0.1667, 0.1667, 0.1572], ["Ga", 0.3333, 0.5, 0.1572], ["Ga", 0.5, 0.8333, 0.1572], ["Ga", 0.5, 0.3333, 0.1572], ["Ga", 0.6667, 0.6667, 0.1572], ["Ga", 0.8333, 1.0, 0.1572], ["Ga", 0.6667, 0.1667, 0.1572], ["Ga", 0.8333, 0.5, 0.1572], ["Ga", 0.0, 0.8333, 0.1572], ["Ga", 1.0, 0.3333, 0.1572], ["N", 0.0, 0.5, 0.1701], ["N", 0.1667, 0.8333, 0.1701], ["N", 0.0, 0.0, 0.1701], ["N", 0.1667, 0.3333, 0.1701], ["N", 0.3333, 0.6667, 0.1701], ["N", 0.3333, 0.1667, 0.1701], ["N", 0.5, 0.5, 0.1701], ["N", 0.6667, 0.8333, 0.1701], ["N", 0.5, 0.0, 0.1701], ["N", 0.6667, 0.3333, 0.1701], ["N", 0.8333, 0.6667, 0.1701], ["N", 0.8333, 0.1667, 0.1701], ["Ga", 0.0, 0.5, 0.2095], ["Ga", 0.1667, 0.8333, 0.2095], ["Ga", 0.0, 0.0, 0.2095], ["Ga", 0.1667, 0.3333, 0.2095], ["Ga", 0.3333, 0.6667, 0.2095], ["Ga", 0.3333, 0.1667, 0.2095], ["Ga", 0.5, 0.5, 0.2095], ["Ga", 0.6667, 0.8333, 0.2095], ["Ga", 0.5, 0.0, 0.2095], ["Ga", 0.6667, 0.3333, 0.2095], ["Ga", 0.8333, 0.6667, 0.2095], ["Ga", 0.8333, 0.1667, 0.2095], ["N", 0.1667, 0.6667, 0.2225], ["N", 0.3333, 1.0, 0.2225], ["N", 0.1667, 0.1667, 0.2225], ["N", 0.3333, 0.5, 0.2225], ["N", 0.5, 0.8333, 0.2225], ["N", 0.5, 0.3333, 0.2225], ["N", 0.6667, 0.6667, 0.2225], ["N", 0.8333, 1.0, 0.2225], ["N", 0.6667, 0.1667, 0.2225], ["N", 0.8333, 0.5, 0.2225], ["N", 0.0, 0.8333, 0.2225], ["N", 1.0, 0.3333, 0.2225], ["H", 0.3333, 1.0, 0.243], ["H", 0.1667, 0.1667, 0.243], ["H", 0.3333, 0.5, 0.243], ["H", 0.5, 0.8333, 0.243], ["H", 0.6667, 0.6667, 0.243], ["H", 0.6667, 0.1667, 0.243], ["H", 0.8333, 0.5, 0.243], ["H", 0.0, 0.8333, 0.243], ["H", 1.0, 0.3333, 0.243], ["O", 0.8673, 0.5851, 0.8519], ["B", 0.1941, 0.8363, 0.6207], ["O", 0.6063, 0.4383, 0.7808], ["B", 0.6331, 0.1125, 0.723], ["O", 0.1836, 0.3839, 0.6768], ["B", 0.483, 0.322, 0.787], ["O", 0.2721, 0.2652, 0.6334], ["B", 0.7292, 0.334, 0.6529], ["O", 0.0702, 0.0031, 0.875], ["O", 0.0851, 0.6579, 0.9376], ["O", 0.6093, 0.0686, 0.8421], ["B", 0.0801, 0.4469, 0.7684], ["Ge", 0.7645, 0.3397, 0.8916], ["O", 0.6721, 0.389, 0.5985], ["B", 0.3103, 0.3622, 0.6126], ["Ge", 0.4479, 0.5827, 0.9439], ["B", 0.3811, 0.0623, 0.7929], ["O", 0.9774, 0.7512, 0.7334], ["O", 0.1544, 0.8623, 0.9638], ["B", 0.7328, 0.527, 0.7912], ["O", 0.2553, 0.986, 0.7795], ["O", 0.9447, 0.1321, 0.7135], ["Ge", 0.0928, 0.1734, 0.6236], ["O", 0.8108, 0.6965, 0.604], ["B", 0.2534, 0.1718, 0.7139], ["Ge", 0.904, 0.2076, 0.7399], ["O", 0.3644, 0.8487, 0.6914], ["B", 0.4845, 0.0615, 0.8374], ["B", 0.8699, 0.4085, 0.7965], ["O", 0.5377, 0.714, 0.7056], ["O", 0.4184, 0.0994, 0.8561], ["O", 0.1253, 0.0792, 0.7243], ["B", 0.4267, 0.5874, 0.6996], ["O", 0.7759, 0.3166, 0.8146], ["O", 0.4211, 0.4671, 0.6912], ["Ge", 0.1205, 0.9616, 0.8015], ["O", 0.298, 0.1149, 0.9638], ["O", 0.4478, 0.1955, 0.6083], ["O", 0.089, 0.4546, 0.9223], ["O", 0.0548, 0.3697, 0.7453], ["B", 0.215, 0.9972, 0.9506], ["O", 0.2184, 0.1267, 0.8181], ["B", 0.2897, 0.3588, 0.6846], ["O", 0.1065, 0.2054, 0.9093], ["O", 0.2315, 0.7767, 0.6404], ["O", 0.9172, 0.5144, 0.7251], ["O", 0.7242, 0.8623, 0.6012], ["Ge", 0.4656, 0.8207, 0.7154], ["B", 0.8936, 0.6221, 0.8787], ["B", 0.786, 0.7906, 0.6152], ["O", 0.3572, 0.2069, 0.8906], ["O", 0.3887, 0.6327, 0.6489], ["Ge", 0.7703, 0.4693, 0.7043], ["O", 0.1486, 0.6877, 0.7373], ["B", 0.5551, 0.0076, 0.6286], ["O", 0.1785, 0.3368, 0.6012], ["Ge", 0.8853, 0.7157, 0.8292], ["O", 0.5286, 0.995, 0.9644], ["B", 0.9691, 0.8689, 0.8716], ["O", 0.2568, 0.2234, 0.6884], ["O", 0.8528, 0.1075, 0.7694], ["O", 0.2534, 0.9825, 0.6189], ["Ge", 0.1831, 0.107, 0.9004], ["O", 0.4353, 0.4455, 0.6022], ["O", 0.7748, 0.1625, 0.9623], ["O", 0.0588, 0.7998, 0.817], ["O", 0.6685, 0.9672, 0.9313], ["Ge", 0.7961, 0.9968, 0.6313], ["O", 0.8814, 0.1247, 0.8267], ["O", 0.9822, 0.3978, 0.7888], ["O", 0.9885, 0.4512, 0.9644], ["O", 0.8573, 0.5197, 0.8974], ["B", 0.0537, 0.5207, 0.9415], ["O", 0.524, 0.1349, 0.7185], ["O", 0.1704, 0.986, 0.9249], ["O", 0.6088, 0.3836, 0.7207], ["B", 0.8671, 0.3004, 0.6135], ["O", 0.9574, 0.1339, 0.6456], ["Ge", 0.7825, 0.1987, 0.8375], ["O", 0.1309, 0.2542, 0.7936], ["O", 0.0924, 0.8149, 0.6808], ["O", 0.5728, 0.7233, 0.9246], ["B", 0.2406, 0.2393, 0.8023], ["O", 0.6106, 0.3333, 0.6439], ["B", 0.3636, 0.6527, 0.6256], ["B", 0.4575, 0.1958, 0.8765], ["B", 0.0119, 0.6477, 0.7332], ["B", 0.6491, 0.8397, 0.9398], ["O", 0.5432, 0.984, 0.6017], ["B", 0.2466, 0.6724, 0.7514], ["B", 0.5055, 0.2473, 0.7221], ["O", 0.6166, 0.9826, 0.7209], ["O", 0.7949, 0.285, 0.6365], ["Ge", 0.9451, 0.7809, 0.6999], ["O", 0.3385, 0.4551, 0.9212], ["O", 0.1133, 0.7617, 0.6], ["O", 0.4709, 0.0492, 0.6412], ["O", 0.95, 0.4229, 0.6014], ["O", 0.3714, 0.2149, 0.7286], ["O", 0.6944, 0.3333, 0.9633], ["O", 0.2987, 0.5806, 0.7043], ["B", 0.1967, 0.5079, 0.6852], ["O", 0.0272, 0.033, 0.6019], ["O", 0.4776, 0.196, 0.7853], ["B", 0.5788, 0.3122, 0.617], ["O", 0.3719, 0.3373, 0.7943], ["O", 0.5204, 0.5069, 0.9641], ["O", 0.8457, 0.2833, 0.8684], ["O", 0.3853, 0.7618, 0.7471], ["O", 0.9142, 0.679, 0.9645], ["O", 0.8486, 0.5119, 0.7866], ["O", 0.9669, 0.9613, 0.792], ["Ge", 0.9565, 0.1148, 0.7964], ["B", 0.7536, 0.2735, 0.9496], ["O", 0.847, 0.1704, 0.6026], ["O", 0.8185, 0.8504, 0.6403], ["Ge", 0.1637, 0.3504, 0.9305], ["O", 0.7765, 0.3659, 0.6785], ["O", 0.2023, 0.5701, 0.7707], ["O", 0.9575, 0.7596, 0.887], ["O", 0.349, 0.64, 0.9625], ["O", 0.7505, 0.6398, 0.8059], ["O", 0.7686, 0.2686, 0.9226], ["O", 0.5942, 0.2888, 0.882], ["O", 0.9205, 0.9233, 0.6988], ["O", 0.6477, 0.9903, 0.6444], ["O", 0.7961, 0.6263, 0.69], ["Ge", 0.2053, 0.7497, 0.675], ["B", 0.04, 0.7261, 0.9536], ["B", 0.3886, 0.0744, 0.6243], ["O", 0.4126, 0.0033, 0.8139], ["B", 0.6514, 0.0352, 0.9524], ["O", 0.1187, 0.5646, 0.6769], ["O", 0.8806, 0.8417, 0.8498], ["O", 0.1362, 0.2855, 0.9634], ["B", 0.9989, 0.0458, 0.7122], ["O", 0.7604, 0.2238, 0.7303], ["O", 0.7031, 0.8355, 0.9643], ["O", 0.34, 0.6662, 0.6009]]}, "structure_after_r2scan": {"lattice_angstrom": [[9.567, 5.524, 0.0], [-9.567, 5.524, 0.0], [0.0, 0.0, 49.576]], "sites_fractional": [["Ga", 0.9964, 0.4966, 0.5679], ["Ga", 0.1575, 0.8253, 0.5655], ["Ga", 0.0043, 0.0059, 0.5655], ["Ga", 0.1664, 0.3361, 0.5634], ["Ga", 0.3328, 0.6687, 0.5647], ["Ga", 0.3431, 0.1677, 0.5654], ["Ga", 0.4927, 0.4955, 0.5668], ["Ga", 0.6693, 0.8369, 0.5648], ["Ga", 0.5052, 0.0004, 0.5658], ["Ga", 0.6706, 0.3411, 0.5634], ["Ga", 0.8307, 0.6706, 0.5685], ["Ga", 0.834, 0.168, 0.5657], ["N", 0.1632, 0.661, 0.5528], ["N", 0.3324, 0.9956, 0.5546], ["N", 0.1761, 0.1707, 0.5534], ["N", 0.3326, 0.5025, 0.5524], ["N", 0.5016, 0.8337, 0.5524], ["N", 0.499, 0.3348, 0.552], ["N", 0.66, 0.663, 0.554], ["N", 0.8365, 0.0043, 0.5523], ["N", 0.6684, 0.1708, 0.5528], ["N", 0.8385, 0.5101, 0.5533], ["N", 0.9963, 0.8362, 0.5531], ["N", 0.9995, 0.3323, 0.5522], ["Ga", 0.1655, 0.6648, 0.5137], ["Ga", 0.3331, 0.999, 0.514], ["Ga", 0.168, 0.1669, 0.5135], ["Ga", 0.334, 0.5009, 0.5133], ["Ga", 0.5004, 0.8332, 0.5134], ["Ga", 0.4996, 0.3339, 0.5131], ["Ga", 0.6659, 0.6656, 0.5143], ["Ga", 0.834, 0.0011, 0.5134], ["Ga", 0.6673, 0.1672, 0.5135], ["Ga", 0.8356, 0.503, 0.514], ["Ga", 0.9985, 0.8331, 0.514], ["Ga", 0.9995, 0.3336, 0.5134], ["N", 0.0, 0.5, 0.5006], ["N", 0.1667, 0.8333, 0.5006], ["N", 0.0, 0.0, 0.5006], ["N", 0.1667, 0.3333, 0.5006], ["N", 0.3333, 0.6667, 0.5006], ["N", 0.3333, 0.1667, 0.5006], ["N", 0.5, 0.5, 0.5006], ["N", 0.6667, 0.8333, 0.5006], ["N", 0.5, 0.0, 0.5006], ["N", 0.6667, 0.3333, 0.5006], ["N", 0.8333, 0.6667, 0.5006], ["N", 0.8333, 0.1667, 0.5006], ["Ga", 0.0, 0.5, 0.4612], ["Ga", 0.1667, 0.8333, 0.4612], ["Ga", 0.0, 0.0, 0.4612], ["Ga", 0.1667, 0.3333, 0.4612], ["Ga", 0.3333, 0.6667, 0.4612], ["Ga", 0.3333, 0.1667, 0.4612], ["Ga", 0.5, 0.5, 0.4612], ["Ga", 0.6667, 0.8333, 0.4612], ["Ga", 0.5, 0.0, 0.4612], ["Ga", 0.6667, 0.3333, 0.4612], ["Ga", 0.8333, 0.6667, 0.4612], ["Ga", 0.8333, 0.1667, 0.4612], ["N", 0.1667, 0.6667, 0.4483], ["N", 0.3333, 1.0, 0.4483], ["N", 0.1667, 0.1667, 0.4483], ["N", 0.3333, 0.5, 0.4483], ["N", 0.5, 0.8333, 0.4483], ["N", 0.5, 0.3333, 0.4483], ["N", 0.6667, 0.6667, 0.4483], ["N", 0.8333, 1.0, 0.4483], ["N", 0.6667, 0.1667, 0.4483], ["N", 0.8333, 0.5, 0.4483], ["N", 0.0, 0.8333, 0.4483], ["N", 1.0, 0.3333, 0.4483], ["Ga", 0.1667, 0.6667, 0.4088], ["Ga", 0.3333, 1.0, 0.4088], ["Ga", 0.1667, 0.1667, 0.4088], ["Ga", 0.3333, 0.5, 0.4088], ["Ga", 0.5, 0.8333, 0.4088], ["Ga", 0.5, 0.3333, 0.4088], ["Ga", 0.6667, 0.6667, 0.4088], ["Ga", 0.8333, 1.0, 0.4088], ["Ga", 0.6667, 0.1667, 0.4088], ["Ga", 0.8333, 0.5, 0.4088], ["Ga", 0.0, 0.8333, 0.4088], ["Ga", 1.0, 0.3333, 0.4088], ["N", 0.0, 0.5, 0.3959], ["N", 0.1667, 0.8333, 0.3959], ["N", 0.0, 0.0, 0.3959], ["N", 0.1667, 0.3333, 0.3959], ["N", 0.3333, 0.6667, 0.3959], ["N", 0.3333, 0.1667, 0.3959], ["N", 0.5, 0.5, 0.3959], ["N", 0.6667, 0.8333, 0.3959], ["N", 0.5, 0.0, 0.3959], ["N", 0.6667, 0.3333, 0.3959], ["N", 0.8333, 0.6667, 0.3959], ["N", 0.8333, 0.1667, 0.3959], ["Ga", 0.0, 0.5, 0.3564], ["Ga", 0.1667, 0.8333, 0.3564], ["Ga", 0.0, 0.0, 0.3564], ["Ga", 0.1667, 0.3333, 0.3564], ["Ga", 0.3333, 0.6667, 0.3564], ["Ga", 0.3333, 0.1667, 0.3564], ["Ga", 0.5, 0.5, 0.3564], ["Ga", 0.6667, 0.8333, 0.3564], ["Ga", 0.5, 0.0, 0.3564], ["Ga", 0.6667, 0.3333, 0.3564], ["Ga", 0.8333, 0.6667, 0.3564], ["Ga", 0.8333, 0.1667, 0.3564], ["N", 0.1667, 0.6667, 0.3435], ["N", 0.3333, 1.0, 0.3435], ["N", 0.1667, 0.1667, 0.3435], ["N", 0.3333, 0.5, 0.3435], ["N", 0.5, 0.8333, 0.3435], ["N", 0.5, 0.3333, 0.3435], ["N", 0.6667, 0.6667, 0.3435], ["N", 0.8333, 1.0, 0.3435], ["N", 0.6667, 0.1667, 0.3435], ["N", 0.8333, 0.5, 0.3435], ["N", 0.0, 0.8333, 0.3435], ["N", 1.0, 0.3333, 0.3435], ["H", 0.3333, 1.0, 0.3229], ["H", 0.1667, 0.1667, 0.3229], ["H", 0.3333, 0.5, 0.3229], ["H", 0.5, 0.8333, 0.3229], ["H", 0.6667, 0.6667, 0.3229], ["H", 0.6667, 0.1667, 0.3229], ["H", 0.8333, 0.5, 0.3229], ["H", 0.0, 0.8333, 0.3229], ["H", 1.0, 0.3333, 0.3229], ["Ga", 0.9982, 0.4986, 0.0001], ["Ga", 0.1702, 0.8372, 0.002], ["Ga", 0.0011, 0.0038, 0.0062], ["Ga", 0.1655, 0.3342, 0.9986], ["Ga", 0.3361, 0.6628, 0.9986], ["Ga", 0.3327, 0.1624, 0.999], ["Ga", 0.5004, 0.4986, 0.9997], ["Ga", 0.6662, 0.8279, 0.0002], ["Ga", 0.5053, 0.9988, 0.0004], ["Ga", 0.6681, 0.334, 0.0003], ["Ga", 0.838, 0.6676, 0.9988], ["Ga", 0.8315, 0.1732, 0.9999], ["N", 0.1685, 0.6677, 0.0117], ["N", 0.3386, 0.9995, 0.0131], ["N", 0.1698, 0.1689, 0.0131], ["N", 0.3317, 0.496, 0.0132], ["N", 0.5009, 0.8294, 0.0131], ["N", 0.4981, 0.3291, 0.012], ["N", 0.6717, 0.6645, 0.013], ["N", 0.8325, 0.0039, 0.012], ["N", 0.6664, 0.1672, 0.0141], ["N", 0.834, 0.5015, 0.0133], ["N", 0.0018, 0.8367, 0.0139], ["N", 0.9992, 0.3321, 0.0132], ["Ga", 0.1673, 0.666, 0.0518], ["Ga", 0.335, 0.0006, 0.0524], ["Ga", 0.1691, 0.1693, 0.0527], ["Ga", 0.3331, 0.4995, 0.052], ["Ga", 0.4994, 0.8323, 0.0521], ["Ga", 0.4999, 0.333, 0.0516], ["Ga", 0.6674, 0.6657, 0.052], ["Ga", 0.8314, 0.0008, 0.0526], ["Ga", 0.6664, 0.167, 0.0527], ["Ga", 0.8333, 0.5001, 0.0522], ["Ga", 0.9994, 0.8319, 0.0532], ["Ga", 0.0001, 0.333, 0.0522], ["N", 0.0, 0.5, 0.0653], ["N", 0.1667, 0.8333, 0.0653], ["N", 0.0, 0.0, 0.0653], ["N", 0.1667, 0.3333, 0.0653], ["N", 0.3333, 0.6667, 0.0653], ["N", 0.3333, 0.1667, 0.0653], ["N", 0.5, 0.5, 0.0653], ["N", 0.6667, 0.8333, 0.0653], ["N", 0.5, 0.0, 0.0653], ["N", 0.6667, 0.3333, 0.0653], ["N", 0.8333, 0.6667, 0.0653], ["N", 0.8333, 0.1667, 0.0653], ["Ga", 0.0, 0.5, 0.1048], ["Ga", 0.1667, 0.8333, 0.1048], ["Ga", 0.0, 0.0, 0.1048], ["Ga", 0.1667, 0.3333, 0.1048], ["Ga", 0.3333, 0.6667, 0.1048], ["Ga", 0.3333, 0.1667, 0.1048], ["Ga", 0.5, 0.5, 0.1048], ["Ga", 0.6667, 0.8333, 0.1048], ["Ga", 0.5, 0.0, 0.1048], ["Ga", 0.6667, 0.3333, 0.1048], ["Ga", 0.8333, 0.6667, 0.1048], ["Ga", 0.8333, 0.1667, 0.1048], ["N", 0.1667, 0.6667, 0.1177], ["N", 0.3333, 1.0, 0.1177], ["N", 0.1667, 0.1667, 0.1177], ["N", 0.3333, 0.5, 0.1177], ["N", 0.5, 0.8333, 0.1177], ["N", 0.5, 0.3333, 0.1177], ["N", 0.6667, 0.6667, 0.1177], ["N", 0.8333, 1.0, 0.1177], ["N", 0.6667, 0.1667, 0.1177], ["N", 0.8333, 0.5, 0.1177], ["N", 0.0, 0.8333, 0.1177], ["N", 1.0, 0.3333, 0.1177], ["Ga", 0.1667, 0.6667, 0.1572], ["Ga", 0.3333, 1.0, 0.1572], ["Ga", 0.1667, 0.1667, 0.1572], ["Ga", 0.3333, 0.5, 0.1572], ["Ga", 0.5, 0.8333, 0.1572], ["Ga", 0.5, 0.3333, 0.1572], ["Ga", 0.6667, 0.6667, 0.1572], ["Ga", 0.8333, 1.0, 0.1572], ["Ga", 0.6667, 0.1667, 0.1572], ["Ga", 0.8333, 0.5, 0.1572], ["Ga", 0.0, 0.8333, 0.1572], ["Ga", 1.0, 0.3333, 0.1572], ["N", 0.0, 0.5, 0.1701], ["N", 0.1667, 0.8333, 0.1701], ["N", 0.0, 0.0, 0.1701], ["N", 0.1667, 0.3333, 0.1701], ["N", 0.3333, 0.6667, 0.1701], ["N", 0.3333, 0.1667, 0.1701], ["N", 0.5, 0.5, 0.1701], ["N", 0.6667, 0.8333, 0.1701], ["N", 0.5, 0.0, 0.1701], ["N", 0.6667, 0.3333, 0.1701], ["N", 0.8333, 0.6667, 0.1701], ["N", 0.8333, 0.1667, 0.1701], ["Ga", 0.0, 0.5, 0.2095], ["Ga", 0.1667, 0.8333, 0.2095], ["Ga", 0.0, 0.0, 0.2095], ["Ga", 0.1667, 0.3333, 0.2095], ["Ga", 0.3333, 0.6667, 0.2095], ["Ga", 0.3333, 0.1667, 0.2095], ["Ga", 0.5, 0.5, 0.2095], ["Ga", 0.6667, 0.8333, 0.2095], ["Ga", 0.5, 0.0, 0.2095], ["Ga", 0.6667, 0.3333, 0.2095], ["Ga", 0.8333, 0.6667, 0.2095], ["Ga", 0.8333, 0.1667, 0.2095], ["N", 0.1667, 0.6667, 0.2225], ["N", 0.3333, 1.0, 0.2225], ["N", 0.1667, 0.1667, 0.2225], ["N", 0.3333, 0.5, 0.2225], ["N", 0.5, 0.8333, 0.2225], ["N", 0.5, 0.3333, 0.2225], ["N", 0.6667, 0.6667, 0.2225], ["N", 0.8333, 1.0, 0.2225], ["N", 0.6667, 0.1667, 0.2225], ["N", 0.8333, 0.5, 0.2225], ["N", 0.0, 0.8333, 0.2225], ["N", 1.0, 0.3333, 0.2225], ["H", 0.3333, 1.0, 0.243], ["H", 0.1667, 0.1667, 0.243], ["H", 0.3333, 0.5, 0.243], ["H", 0.5, 0.8333, 0.243], ["H", 0.6667, 0.6667, 0.243], ["H", 0.6667, 0.1667, 0.243], ["H", 0.8333, 0.5, 0.243], ["H", 0.0, 0.8333, 0.243], ["H", 1.0, 0.3333, 0.243], ["O", 0.8351, 0.5698, 0.8518], ["B", 0.168, 0.8305, 0.621], ["O", 0.5498, 0.4336, 0.7825], ["B", 0.5736, 0.0972, 0.7262], ["O", 0.1113, 0.3753, 0.6798], ["B", 0.4297, 0.3123, 0.7882], ["O", 0.2665, 0.2664, 0.6345], ["B", 0.7136, 0.3264, 0.654], ["O", 0.0388, 0.9897, 0.8769], ["O", 0.0677, 0.6553, 0.9359], ["O", 0.5567, 0.0412, 0.8448], ["B", 0.0174, 0.4294, 0.7714], ["Ge", 0.7304, 0.3237, 0.8915], ["O", 0.6665, 0.378, 0.5987], ["B", 0.3075, 0.3639, 0.6136], ["Ge", 0.4349, 0.5785, 0.9435], ["B", 0.3378, 0.0542, 0.7932], ["O", 0.9007, 0.7326, 0.7351], ["O", 0.1485, 0.8555, 0.964], ["B", 0.6768, 0.5118, 0.7937], ["O", 0.2136, 0.9745, 0.7792], ["O", 0.8874, 0.1192, 0.7155], ["Ge", 0.0876, 0.1762, 0.6243], ["O", 0.8083, 0.6999, 0.6043], ["B", 0.1871, 0.1532, 0.7141], ["Ge", 0.8451, 0.1922, 0.742], ["O", 0.3053, 0.8396, 0.6947], ["B", 0.4396, 0.0473, 0.8383], ["B", 0.8071, 0.3819, 0.7997], ["O", 0.4624, 0.6948, 0.7116], ["O", 0.3766, 0.0911, 0.8566], ["O", 0.0621, 0.0555, 0.7249], ["B", 0.3492, 0.5703, 0.7056], ["O", 0.7125, 0.2859, 0.8171], ["O", 0.3418, 0.4494, 0.6973], ["Ge", 0.0732, 0.944, 0.8002], ["O", 0.2878, 0.1085, 0.9637], ["O", 0.4352, 0.1872, 0.6067], ["O", 0.0702, 0.4496, 0.9217], ["O", 0.9937, 0.355, 0.748], ["B", 0.1959, 0.9904, 0.9516], ["O", 0.1648, 0.1047, 0.8183], ["B", 0.213, 0.3457, 0.6883], ["O", 0.0829, 0.2016, 0.9098], ["O", 0.1853, 0.775, 0.6436], ["O", 0.8534, 0.4988, 0.7282], ["O", 0.7212, 0.8654, 0.6012], ["Ge", 0.3984, 0.8098, 0.7202], ["B", 0.8649, 0.6065, 0.8785], ["B", 0.7819, 0.7931, 0.6156], ["O", 0.3277, 0.1855, 0.8952], ["O", 0.3179, 0.5853, 0.648], ["Ge", 0.7162, 0.4502, 0.7048], ["O", 0.0774, 0.6803, 0.7428], ["B", 0.5483, 0.0057, 0.6275], ["O", 0.1764, 0.3395, 0.6018], ["Ge", 0.8472, 0.6996, 0.8295], ["O", 0.5347, 0.9888, 0.9642], ["B", 0.9416, 0.8548, 0.8722], ["O", 0.1794, 0.209, 0.6895], ["O", 0.7965, 0.0885, 0.771], ["O", 0.2363, 0.9777, 0.6171], ["Ge", 0.1498, 0.0934, 0.9022], ["O", 0.4326, 0.4435, 0.6027], ["O", 0.7749, 0.1683, 0.9621], ["O", 0.0134, 0.7796, 0.8143], ["O", 0.6855, 0.9669, 0.9327], ["Ge", 0.7902, 0.0, 0.6311], ["O", 0.8251, 0.0928, 0.8276], ["O", 0.9213, 0.3742, 0.7921], ["O", 0.9854, 0.4573, 0.9647], ["O", 0.828, 0.5034, 0.8972], ["B", 0.0411, 0.5208, 0.9408], ["O", 0.4641, 0.1174, 0.7208], ["O", 0.1269, 0.9756, 0.9283], ["O", 0.5483, 0.3655, 0.7185], ["B", 0.8638, 0.3065, 0.6148], ["O", 0.9505, 0.1338, 0.6461], ["Ge", 0.7292, 0.169, 0.8388], ["O", 0.075, 0.2348, 0.7953], ["O", 0.0369, 0.8141, 0.6838], ["O", 0.5606, 0.7206, 0.9245], ["B", 0.1854, 0.2201, 0.8035], ["O", 0.5924, 0.3159, 0.6433], ["B", 0.3254, 0.6351, 0.6254], ["B", 0.4228, 0.1812, 0.8781], ["B", 0.9413, 0.6337, 0.7365], ["B", 0.6456, 0.8314, 0.9404], ["O", 0.5516, 0.9945, 0.6005], ["B", 0.1768, 0.6625, 0.7557], ["B", 0.4446, 0.2301, 0.7217], ["O", 0.5556, 0.9663, 0.7253], ["O", 0.7976, 0.2962, 0.6385], ["Ge", 0.8801, 0.765, 0.7011], ["O", 0.3224, 0.4553, 0.9204], ["O", 0.101, 0.7542, 0.5992], ["O", 0.4506, 0.0324, 0.6391], ["O", 0.9483, 0.4272, 0.6021], ["O", 0.3098, 0.1983, 0.7271], ["O", 0.6852, 0.3322, 0.9639], ["O", 0.223, 0.5697, 0.7083], ["B", 0.1252, 0.4993, 0.6883], ["O", 0.0201, 0.038, 0.6021], ["O", 0.4296, 0.1895, 0.7856], ["B", 0.568, 0.3016, 0.6163], ["O", 0.316, 0.3216, 0.796], ["O", 0.5012, 0.4962, 0.9636], ["O", 0.8046, 0.2591, 0.8687], ["O", 0.3151, 0.7559, 0.7516], ["O", 0.9039, 0.6814, 0.9642], ["O", 0.7863, 0.4861, 0.7901], ["O", 0.9191, 0.9428, 0.7908], ["Ge", 0.9027, 0.0915, 0.7971], ["B", 0.7379, 0.2685, 0.9496], ["O", 0.8414, 0.1753, 0.6037], ["O", 0.8106, 0.8521, 0.6408], ["Ge", 0.1485, 0.3495, 0.9303], ["O", 0.7414, 0.3501, 0.6806], ["O", 0.1358, 0.5557, 0.7739], ["O", 0.9313, 0.744, 0.887], ["O", 0.3388, 0.6376, 0.9626], ["O", 0.702, 0.6265, 0.8086], ["O", 0.7376, 0.2535, 0.9226], ["O", 0.5609, 0.2759, 0.8824], ["O", 0.8498, 0.9042, 0.7007], ["O", 0.6405, 0.9926, 0.6442], ["O", 0.7435, 0.6054, 0.6891], ["Ge", 0.1466, 0.7464, 0.6778], ["B", 0.0283, 0.7242, 0.9531], ["B", 0.3723, 0.0639, 0.6226], ["O", 0.3742, 0.9984, 0.814], ["B", 0.6592, 0.0355, 0.9523], ["O", 0.0541, 0.5617, 0.6789], ["O", 0.8545, 0.8307, 0.8504], ["O", 0.1292, 0.2877, 0.9634], ["B", 0.9347, 0.0271, 0.7138], ["O", 0.7012, 0.2092, 0.733], ["O", 0.6903, 0.8132, 0.9649], ["O", 0.34, 0.686, 0.6016]]}, "definitions": "The barrier for holes is the channel's valence edge less the insulator's, and that for electrons is the insulator's conduction edge less the channel's. By our own rule, the glass's valence edge passes over one filled level for every 20 anions, which in oxides usually puts it 0.2 to 0.7 eV under the highest, and with nitrogen can put it further. Its conduction edge passes over up to as many empty levels that are spread over fewer than ten atoms.", "run_times": ["r²SCAN and HSE06 on the channel's crystal (4 atoms): 11 s on 16 vCPUs (Intel Xeon).", "melt, quench and vibrations of the glass with PET-MAD, 6 runs (122 atoms): 2,634 to 3,146 s each on 4 vCPUs (AMD EPYC).", "r²SCAN relaxation of the glass in the DFT code, 6 runs (122 atoms): 515 to 934 s each on 16 vCPUs (AMD EPYC, Intel Xeon).", "levels of the glass in the DFT code, once with HSE06 and twice with dielectric-dependent PBE0, 6 runs (122 atoms): 294 to 739 s each on 16 vCPUs (AMD EPYC, Intel Xeon).", "melt and quench of the insulator on the channel with PET-MAD, 10 runs (307 atoms): 1,270 to 3,228 s each on 16 vCPUs (AMD EPYC).", "r²SCAN relaxation of the stack in the DFT code, 10 runs (397 atoms): 506 to 1,417 s each on 16 vCPUs (Intel Xeon)."]}